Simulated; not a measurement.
{"formula": "Mg6CdZnO8", "space_group": "P4/mmm", "property": "point defect", "of": {"defect": "N on O's site", "site": ["O", "2f", 0, 0.5, 0]}, "method": {"name": "HSE06 supercell at one k-point, with the atoms held where r²SCAN left them after a search in PBEsol, and corrected for its size", "program": "VASP 6.6.1, with our DFT code for the band gap and the permittivities, and pydefect 0.10.1 for the correction"}, "notes": ["Only the nearest neighbours are listed, so longer bonds may be left out.", "The remaining notes are on the crystal's structure and ground state.", "The gap of an oxide of Zn, Cd, In or tetravalent Sn in r²SCAN is often half the real one."], "caution": "Some of these results are doubtful; see the notes after them.", "structure": {"cell": {"a": 4.32, "c": 8.57}, "sites": [["Mg", "1a", 0, 0, 0], ["Mg", "1b", 0, 0, 0.5], ["Mg", "4i", 0, 0.5, 0.2565], ["Cd", "1c", 0.5, 0.5, 0], ["Zn", "1d", 0.5, 0.5, 0.5], ["O", "2e", 0, 0.5, 0.5], ["O", "2f", 0, 0.5, 0], ["O", "2g", 0, 0, 0.25], ["O", "2h", 0.5, 0.5, 0.2651]], "relaxed_in": "r²SCAN", "starting_structure": "a calculated one from the Materials Project"}, "values": {"host_band_gap_eV": 2.96, "stable_charges": [0, -1], "transition_levels": [{"charges": "0/-1", "above_valence_band_eV": 0.86, "below_conduction_band_eV": 2.11}]}, "ground_state": {"method": "r²SCAN", "program": "our DFT code", "energy_above_hull_meV_per_atom": 79, "magnetic_order": "none"}, "notes_on_the_results": {"notes": ["Charges from +1 to −1 were calculated, in a supercell of 80 atoms whose images lie 9.6 Å apart. There, at one mean-value k-point, away from Γ, VASP relaxed nine defect structures with PBEsol, and then, with r²SCAN, the best at each charge that the defect held. A relaxation stops, often at its first step in the second functional, once it is predicted to gain under 4 meV more in the first or 8 meV in the second, and that gain is counted. One that runs out of steps may have up to 50 meV left. The size correction (after Kumagai and Oba) uses a static permittivity of 12.9 to 15.3 by axis. Of three sites it is on the one that is lowest at a charge of −1, by 0.03 and 0.13 eV in PBEsol. Its other charges were started only there, and on another site its levels may differ. Of the four sites that O has, only three were calculated.", "VASP then ran HSE06 on four of the defect's structures and on the perfect cell, with the atoms held. Those are the states that were stable in r²SCAN or might become so, and the hybrid hasn't tested any other charge. The valence-band top is the perfect cell's highest level, moved by r²SCAN's step from its k-point to the true top, and the gap of 3.0 eV is HSE06's by our DFT code.", "As the Fermi level rises through the gap, the defect's charge goes from 0 to −1. (0/−1) lies 0.86 eV above the valence-band top and 2.11 eV below the conduction-band bottom. No positive state was found to be stable in the gap (though the crossing (+1/0) lies only 0.32 eV inside the valence band).", "Counting from the valence-band top, the study from r²SCAN's energies, in the same gap, has (0/−1) at 1.14 eV.", "At a charge of −1, it has 2 Cd at 2.10 Å and 4 Mg at 2.12 to 2.15 Å, where O had 4 Mg at 2.16 to 2.20 Å and 2 Cd at 2.16 Å. At a charge of 0, with one unpaired electron and 39% of the atoms' spin on one N, it has 2 Cd at 2.14 Å and 4 Mg at 2.16 to 2.19 Å, where O had 4 Mg at 2.16 to 2.20 Å and 2 Cd at 2.16 Å.", "HSE06 often makes so wide a gap too narrow, by a few tenths of an eV or, in the widest, by over 2 eV, so levels may lie further from one edge or both than is given, and one just inside the true gap may be missed.", "Another form of this crystal is 1 meV per atom lower, so this one may be unstable to a distortion that this supercell can't hold."], "on_the_method": {"known_error": "Only two deep acceptors' levels were checked, which were 0.06 and 0.13 eV deeper than measured."}}, "run_times": {"this_property": ["Our DFT code, r²SCAN single point (16 atoms, 64 k-points): 8 s on 4 vCPUs (Intel Xeon).", "Our DFT code, HSE06 single point (16 atoms, 64 k-points): 21 s on 16 vCPUs (Intel Xeon).", "Our DFT code, r²SCAN single point with band energies (16 atoms, 128 k-points, bands at 4 k-points): 10 s on 4 vCPUs (Intel Xeon).", "Our DFT code, r²SCAN DFPT Γ-point phonons, permittivity and Born charges with their ground state (16 atoms, 64 k-points, further k-points of its own for the field's response): 37 s on 16 vCPUs (AMD EPYC).", "pydefect, finite-size charge corrections, 16 runs: 2 to 4 s each on 4 vCPUs, summing to 41 s.", "Its runs, timed or not, include those on the perfect crystal, and the semilocal search for the defect's structures."]}}